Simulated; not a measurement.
{"formula": "BaGd2Cl8", "space_group": "C2/m", "property": "magnetic ground state among collinear orders", "method": {"name": "r²SCAN+rVV10", "program": "dft", "known_error": "On compounds whose moments are Gd's in our tests, it told rightly whether a magnet has a net moment or is an antiferromagnet in 74 of 88, and gave a net moment to 14 of the 68 antiferromagnets. Its competing phases and elements may have used any of our builds. Put on one zero, their energies agreed within 0.13 meV per atom in nine of ten, but about one magnetic run in fifty ended in another state."}, "notes": ["The moments are spins alone, and a site's is that within a sphere whose radius is about 0.4 of its atom's shortest bond.", "The gap of a halide in r²SCAN+rVV10 is typically 25 to 35% too narrow, by our tests."], "caution": "Some of these results are doubtful; see the notes after them.", "values": {"magnetic_order": "ferromagnetic", "kind_of_order_is_decided_in_this_method": false, "net_moment_μB_per_formula_unit": 14.0, "magnetisation_T": 0.6, "site_moments_μB": {"Gd": 6.97}, "list_of_orders": [{"order": "spins opposed in none of the Gd–Gd pairs at 4.48 Å, none at 4.58 Å and all at 5.30 Å", "energy_meV_per_magnetic_atom": -0.2}, {"order": "spins opposed in all of the Gd–Gd pairs at 4.48 Å, none at 4.58 Å and all at 5.30 Å", "energy_meV_per_magnetic_atom": -0.2}, {"order": "spins opposed in none of the Gd–Gd pairs at 4.48 Å, half at 4.58 Å and all at 5.30 Å", "energy_meV_per_magnetic_atom": -0.1}, {"order": "parallel spins", "energy_meV_per_magnetic_atom": 0}]}, "structure": {"cell": {"a": 8.471, "b": 12.446, "c": 5.302, "beta": 102.83}, "sites": [["Ba", "2a", 0, 0, 0], ["Gd", "4h", 0, 0.3202, 0.5], ["Cl", "4g", 0, 0.2514, 0], ["Cl", "4i", 0.3874, 0, 0.2016], ["Cl", "8j", 0.1916, 0.1327, 0.578]], "relaxed_in": "r²SCAN+rVV10", "starting_structure": "a calculated one from the Alexandria database"}, "ground_state": {"method": "r²SCAN+rVV10", "program": "dft", "energy_above_hull_meV_per_atom": 21}, "notes_on_the_results": {"notes": ["By their coarse meshes of k-points, the list's energies can be several meV off.", "The lowest orders that were compared lie within 1 meV per magnetic atom of each other, so in this method the crystal would order only below about 10 K, if at all, unless other pairs of spins couple more strongly.", "The magnetic order is undecided, since the lowest states are too close to rank with confidence. One of them has opposed spins and no net moment, and the values are for another. The pairs that Cl bridges at over 140° are Gd–Cl–Gd at 5.30 Å (144°).", "No state is clearly lower than this one, of those found from 12 collinear starts. The list's distances and energies, per Gd, are from rougher runs with fewer k-points, on the structure relaxed from parallel spins. With the full k-points, and relaxed only where that promised a gain, the best other state lies 0.2 meV per Gd lower. That is so slight that parallel spins are shown by convention. In the rougher runs, an opposed order at 0.0 meV per Gd has a gap in r²SCAN+rVV10 that is 0.08 eV wider than parallel spins'. The list leaves out further states, from 0.0 up."]}}